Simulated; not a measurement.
{"material": "TaCr₂ on AlN(0001)", "family": "contacts to nitride semiconductors", "design": {"semiconductor": "AlN", "face": "(0001)", "contact": "TaCr2"}, "name": "TaCr₂ on AlN(0001)", "semiconductor": "AlN", "semiconductor_face": "(0001)", "contact": "TaCr2", "contact_structure": "relaxed from COD 1527318", "contact_space_group": "P6_3/mmc", "spin": "none, so any magnetic order is left out", "terminating_element": null, "segregated_element": null, "method": "Periodic cells of alternating semiconductor and contact, each with two interfaces and its own orientation of the contact, which takes the strain. The learned potential PET-MAD chose each cell's endings and arrangement. Our DFT code then relaxed all but the semiconductor's middle in r²SCAN (PAW, 480 eV). A barrier joins r²SCAN's Fermi level to the bulk's HSE06 band edges through the electrostatic potential in that middle, with spin–orbit coupling in the valence edge. It is the named face's, and the interface energy is the mean of that face's and the opposite one's. The interface energy is against the bulk semiconductor and the strained contact, whose strain energy is the learned potential's, at the chemical potentials given, which are in the middle of any range that is left free, and against the pure element for any added atoms. That with no reservoir has each cell at the potentials that favour it least, of those that the two crystals allow. A relaxation has settled once its forces are under 0.12 eV/Å and the next step promises under 0.03 eV, or once they are under 0.35 eV/Å and two steps have gained under 0.03 eV.", "check_against_measurements": {"summary": "This method failed its comparison with measurements on such contacts. Against published electron barriers of 13 contacts on GaN and AlN, it was 1.16 eV off (root mean square), though studies of n-type and p-type layers differ by more than that among themselves. Within one study, the difference between two contacts was 1.00 eV off, which is worse than the 0.42 eV of predicting none. AlGaN₂, BN, most compounds and interface energies are unchecked. That comparison came before the search was made to favour stoichiometric faces, and a rerun of most of its cases was still worse than predicting none. The calculated gaps of GaN and AlN are 3.15 and 5.61 eV, against a measured 3.43 (Liu et al., MRS Proceedings) and 6.02 (Physical Review B 82, 075208, 2010). So these values are this method's, and aren't known to be a real contact's.", "properties": {}}, "notes": ["with one cell, the barrier is that of the arrangement found, and another search could give a different one", "on this polar face the barrier is rough, as the potential's slope in the semiconductor's middle is followed in a straight line to the face", "every interface is clean and at 0 K; the search lets the outer 3 to 4 Å of each crystal mix, which for a reactive metal can take up most or all of the contact, as that may be only 11 Å thick", "the search is short and can miss the lowest arrangement, and the barriers have no image lowering or band bending", "the k-mesh is shifted to leave out the zone's centre, so states at a band's very edge aren't sampled; a negative barrier means that the Fermi level lies in the band, and its size is rough", "VASP supplied the band edges' small steps from the k-mesh to the true extrema, and the spin–orbit shift", "in choosing the cells, any more or less N than a stoichiometric face has was priced at whichever end of the semiconductor's range of chemical potentials favours it least", "the search could add or remove outer atoms, so the element that meets the contact needn't be the one that usually ends this face"], "electron_barrier_eV": 2.96, "hole_barrier_eV": 2.65, "hse06_band_gap_eV": 5.61, "interface_energy_J_per_m2": 2.86, "interface_energy_with_no_reservoir_J_per_m2": 2.96, "values_are": "means over the cells", "cells_without_a_result": 0, "barrier_standard_error_eV": 0.27, "barrier_standard_error_is": "from the 0.27 eV by which such a contact's cells usually scatter", "chemical_potentials_against_the_elements_eV": {"Al": -1.63, "N": -1.63, "Ta": -0.16, "Cr": -0.08}, "cells": [{"contact_face": "(0001)", "contact_strains_percent": [-2.6, -2.6], "area_angstrom2": 58.5, "formula": "Al63Cr39N63Ta24", "electron_barrier_eV": 2.96, "hole_barrier_eV": 2.65, "interface_energy_J_per_m2": 2.86, "rough_electron_barrier_at_the_opposite_face_eV": 1.94, "k_mesh": [4, 4, 1], "largest_force_eV_per_angstrom": 0.093, "relaxation_settled": true, "thickest_mixed_layer_angstrom": 0.0, "contact_atoms": 63, "contact_atoms_over_3.6_angstrom_from_the_semiconductors": 45, "structure_from_the_learned_potential": {"lattice_angstrom": [[-1.553, 8.069, 0.0], [-6.212, -5.38, 0.0], [-2.588, -2.695, 37.476]], "species": ["Cr", "Cr", "Cr", "Cr", "Cr", "Cr", "Cr", "Cr", "Cr", "Ta", "Ta", "Ta", "Cr", "Cr", "Cr", "Ta", "Ta", "Ta", "N", "N", "N", "N", "N", "N", "N", "Al", "Al", "Al", "Al", "Al", "Al", "Al", "N", "N", "N", "N", "N", "N", "N", "Al", "Al", "Al", "Al", "Al", "Al", "Al", "N", "N", "N", "N", "N", "N", "N", "Al", "Al", "Al", "Al", "Al", "Al", "Al", "N", "N", "N", "N", "N", "N", "N", "Al", "Al", "Al", "Al", "Al", "Al", "Al", "N", "N", "N", "N", "N", "N", "N", "Al", "Al", "Al", "Al", "Al", "Al", "Al", "N", "N", "N", "N", "N", "N", "N", "Al", "Al", "Al", "Al", "Al", "Al", "Al", "N", "N", "N", "N", "N", "N", "N", "Al", "Al", "Al", "Al", "Al", "Al", "Al", "N", "N", "N", "N", "N", "N", "N", "Al", "Al", "Al", "Al", "Al", "Al", "Al", "N", "N", "N", "N", "N", "N", "N", "Al", "Al", "Al", "Al", "Al", "Al", "Al", "Ta", "Ta", "Ta", "Cr", "Cr", "Cr", "Ta", "Ta", "Ta", "Cr", "Cr", "Cr", "Cr", "Cr", "Cr", "Cr", "Cr", "Cr", "Ta", "Ta", "Ta", "Cr", "Cr", "Cr", "Ta", "Ta", "Ta", "Cr", "Cr", "Cr", "Cr", "Cr", "Cr", "Cr", "Cr", "Cr", "Ta", "Ta", "Ta", "Cr", "Cr", "Cr", "Ta", "Ta", "Ta"], "cartesian_positions_angstrom": [[-5.94, -1.346, -14.451], [-1.29, 5.814, -14.453], [-5.182, 0.897, -14.45], [-1.296, -0.441, -14.388], [-0.521, 1.778, -14.389], [-2.83, 1.339, -14.39], [-4.406, 3.147, -14.375], [-4.375, -3.144, -14.375], [-3.627, 5.357, -14.376], [-2.028, 3.541, -12.926], [-6.781, 2.674, -12.921], [-3.604, -0.848, -12.922], [-5.592, -2.616, -12.159], [-4.252, 1.836, -12.158], [-2.568, 6.149, -12.159], [-6.209, -0.005, -12.121], [-4.654, 4.479, -12.0], [-1.551, 0.892, -11.985], [-0.077, -0.053, -10.411], [-1.47, 2.644, -10.41], [-3.111, 0.09, -10.412], [-4.592, -2.776, -10.299], [-3.209, 5.363, -10.296], [-4.619, 2.783, -10.296], [-6.21, -0.003, -10.103], [-6.221, 1.841, -9.733], [-4.609, -0.917, -9.734], [-1.592, 4.447, -9.734], [-6.164, -3.638, -9.668], [-3.088, 1.855, -9.667], [-1.618, -0.916, -9.667], [-4.659, 4.479, -9.449], [-6.215, 1.825, -7.832], [-4.628, -0.912, -7.833], [-1.58, 4.463, -7.833], [-6.209, -3.591, -7.806], [-1.557, -0.898, -7.805], [-3.104, 1.796, -7.805], [-4.659, 4.482, -7.66], [-6.212, -0.002, -7.249], [-3.108, -0.002, -7.169], [-6.211, -5.381, -7.169], [-1.554, 2.69, -7.169], [-4.666, 2.665, -7.132], [-4.676, -2.673, -7.132], [-3.083, 5.384, -7.132], [-4.669, -2.685, -5.268], [-6.212, -0.001, -5.336], [-3.106, 0.0, -5.292], [-4.66, 2.677, -5.268], [-0.002, -0.002, -5.293], [-1.552, 2.688, -5.293], [-3.096, 5.384, -5.269], [-6.215, -3.589, -4.664], [-1.542, 4.484, -4.673], [-4.666, -0.889, -4.672], [-6.216, 1.782, -4.673], [-1.554, -0.894, -4.664], [-3.103, 1.791, -4.664], [-4.659, 4.482, -4.668], [-6.212, -3.586, -2.781], [-1.553, 4.483, -2.781], [-4.659, -0.897, -2.781], [-6.212, 1.793, -2.781], [-1.553, -0.897, -2.781], [-3.106, 1.793, -2.781], [-4.659, 4.483, -2.781], [-4.659, -2.69, -2.193], [-6.212, 0.0, -2.193], [-3.106, 0.0, -2.193], [-4.659, 2.69, -2.193], [0.0, 0.0, -2.193], [-1.553, 2.69, -2.193], [-3.106, 5.38, -2.193], [-4.659, -2.69, -0.294], [-6.212, 0.0, -0.294], [-3.106, 0.0, -0.294], [-4.659, 2.69, -0.294], [0.0, 0.0, -0.294], [-1.553, 2.69, -0.294], [-3.106, 5.38, -0.294], [-6.212, -3.586, 0.294], [-1.553, 4.483, 0.294], [-4.659, -0.897, 0.294], [-6.212, 1.793, 0.294], [-1.553, -0.897, 0.294], [-3.106, 1.793, 0.294], [-4.659, 4.483, 0.294], [-6.212, -3.586, 2.193], [-1.553, 4.483, 2.193], [-4.659, -0.897, 2.193], [-6.212, 1.793, 2.193], [-1.553, -0.897, 2.193], [-3.106, 1.793, 2.193], [-4.659, 4.483, 2.193], [-4.659, -2.69, 2.781], [-6.212, 0.0, 2.781], [-3.106, 0.0, 2.781], [-4.659, 2.69, 2.781], [0.0, 0.0, 2.781], [-1.553, 2.69, 2.781], [-3.106, 5.38, 2.781], [-4.668, -2.693, 4.684], [-6.215, 0.001, 4.693], [-3.105, -0.003, 4.693], [-4.657, 2.692, 4.693], [0.002, 0.01, 4.684], [-1.546, 2.683, 4.684], [-3.106, 5.38, 4.685], [-6.212, -3.586, 5.291], [-1.559, 4.471, 5.258], [-4.662, -0.905, 5.257], [-6.219, 1.8, 5.258], [-1.54, -0.895, 5.257], [-3.097, 1.796, 5.258], [-4.667, 4.494, 5.258], [-1.526, -0.893, 7.165], [-4.674, 4.506, 7.166], [-1.563, 4.459, 7.165], [-4.664, -0.908, 7.172], [-6.219, 1.804, 7.173], [-3.093, 1.796, 7.172], [-6.212, -3.585, 7.237], [-3.093, -0.012, 7.678], [-6.229, -0.004, 7.68], [-4.653, 2.709, 7.68], [-3.105, 5.381, 7.722], [-6.21, -5.378, 7.802], [-4.66, -2.687, 7.803], [-1.554, 2.689, 7.804], [-3.101, -0.034, 9.573], [-6.245, 0.012, 9.576], [-4.633, 2.712, 9.577], [-3.106, 5.379, 9.612], [-7.747, 2.673, 9.785], [-4.656, -2.664, 9.787], [-1.578, 2.68, 9.788], [-6.115, 1.789, 10.164], [-4.705, -0.809, 10.167], [-3.161, 1.707, 10.169], [-1.59, -0.946, 10.29], [-4.6, 4.477, 10.291], [-1.578, 4.537, 10.296], [-6.213, -3.588, 10.557], [-2.407, 2.758, 12.56], [-4.165, -1.987, 12.562], [-7.395, 1.9, 12.564], [-5.151, 3.443, 12.712], [-6.622, -0.812, 12.717], [-2.194, 0.043, 12.717], [-4.651, 0.889, 13.271], [-3.102, 5.373, 13.322], [-6.208, -3.596, 13.511], [-3.862, 3.123, 14.88], [-3.113, -0.916, 14.883], [-6.986, 0.451, 14.886], [-5.409, -1.345, 14.901], [-6.206, 2.656, 14.901], [-2.344, 1.345, 14.902], [-1.562, 3.588, 14.913], [-3.86, -3.144, 14.913], [-0.773, -0.477, 14.914], [-6.205, -3.6, 16.466], [-3.101, 5.368, 16.407], [-4.654, 0.884, 16.386], [-6.727, -0.91, 16.924], [-2.064, -0.015, 16.925], [-5.17, 3.576, 16.924], [-4.133, -1.798, 17.446], [-7.237, 1.774, 17.448], [-2.591, 2.676, 17.44], [-6.46, -2.281, 18.983], [-1.8, -1.379, 18.983], [-4.909, 2.199, 18.975], [-1.007, 0.9, 18.986], [-4.116, 4.492, 18.977], [-5.672, 0.002, 18.98], [-4.93, -4.04, 18.991], [-1.834, 4.93, 18.979], [-3.387, 0.446, 18.974], [-4.136, -1.804, 20.516], [-7.241, 1.78, 20.525], [-2.584, 2.678, 20.493], [-6.727, -0.911, 21.054], [-2.064, -0.009, 21.054], [-5.171, 3.573, 21.054], [-6.195, -3.598, 21.533], [-3.108, 5.377, 21.531], [-4.659, 0.874, 21.528]]}, "structure_relaxed_in_r2scan": {"lattice_angstrom": [[-1.553, 8.069, 0.0], [-6.212, -5.38, 0.0], [-2.591, -2.698, 37.537]], "species": ["Cr", "Cr", "Cr", "Cr", "Cr", "Cr", "Cr", "Cr", "Cr", "Ta", "Ta", "Ta", "Cr", "Cr", "Cr", "Ta", "Ta", "Ta", "N", "N", "N", "N", "N", "N", "N", "Al", "Al", "Al", "Al", "Al", "Al", "Al", "N", "N", "N", "N", "N", "N", "N", "Al", "Al", "Al", "Al", "Al", "Al", "Al", "N", "N", "N", "N", "N", "N", "N", "Al", "Al", "Al", "Al", "Al", "Al", "Al", "N", "N", "N", "N", "N", "N", "N", "Al", "Al", "Al", "Al", "Al", "Al", "Al", "N", "N", "N", "N", "N", "N", "N", "Al", "Al", "Al", "Al", "Al", "Al", "Al", "N", "N", "N", "N", "N", "N", "N", "Al", "Al", "Al", "Al", "Al", "Al", "Al", "N", "N", "N", "N", "N", "N", "N", "Al", "Al", "Al", "Al", "Al", "Al", "Al", "N", "N", "N", "N", "N", "N", "N", "Al", "Al", "Al", "Al", "Al", "Al", "Al", "N", "N", "N", "N", "N", "N", "N", "Al", "Al", "Al", "Al", "Al", "Al", "Al", "Ta", "Ta", "Ta", "Cr", "Cr", "Cr", "Ta", "Ta", "Ta", "Cr", "Cr", "Cr", "Cr", "Cr", "Cr", "Cr", "Cr", "Cr", "Ta", "Ta", "Ta", "Cr", "Cr", "Cr", "Ta", "Ta", "Ta", "Cr", "Cr", "Cr", "Cr", "Cr", "Cr", "Cr", "Cr", "Cr", "Ta", "Ta", "Ta", "Cr", "Cr", "Cr", "Ta", "Ta", "Ta"], "cartesian_positions_angstrom": [[-5.94, -1.334, -14.447], [-1.294, 5.8, -14.445], [-5.2, 0.902, -14.448], [-1.3, -0.424, -14.404], [-0.53, 1.773, -14.398], [-2.833, 1.342, -14.395], [-4.406, 3.136, -14.378], [-4.394, -3.129, -14.387], [-3.62, 5.368, -14.376], [-2.013, 3.524, -12.937], [-6.791, 2.668, -12.956], [-3.603, -0.829, -12.95], [-5.536, -2.624, -12.207], [-4.272, 1.877, -12.187], [-2.597, 6.128, -12.201], [-6.213, 0.0, -12.084], [-4.661, 4.481, -12.011], [-1.548, 0.881, -11.968], [-0.074, -0.03, -10.329], [-1.493, 2.639, -10.339], [-3.096, 0.082, -10.336], [-4.6, -2.775, -10.262], [-3.208, 5.371, -10.269], [-4.611, 2.779, -10.265], [-6.211, 0.001, -10.069], [-6.217, 1.86, -9.741], [-4.599, -0.928, -9.745], [-1.608, 4.445, -9.746], [-6.17, -3.621, -9.665], [-3.094, 1.846, -9.658], [-1.606, -0.917, -9.663], [-4.658, 4.482, -9.447], [-6.211, 1.826, -7.802], [-4.631, -0.913, -7.803], [-1.581, 4.467, -7.804], [-6.21, -3.586, -7.769], [-1.555, -0.899, -7.768], [-3.106, 1.795, -7.765], [-4.658, 4.482, -7.637], [-6.212, -0.0, -7.267], [-3.108, -0.004, -7.174], [-6.208, -5.379, -7.176], [-1.555, 2.694, -7.174], [-4.665, 2.666, -7.135], [-4.677, -2.672, -7.138], [-3.081, 5.386, -7.137], [-4.667, -2.684, -5.254], [-6.212, -0.0, -5.322], [-3.106, 0.0, -5.276], [-4.66, 2.68, -5.253], [-0.001, 0.0, -5.277], [-1.552, 2.69, -5.276], [-3.097, 5.384, -5.254], [-6.215, -3.588, -4.673], [-1.541, 4.485, -4.682], [-4.666, -0.887, -4.683], [-6.217, 1.782, -4.683], [-1.553, -0.893, -4.673], [-3.102, 1.791, -4.673], [-4.659, 4.483, -4.677], [-6.212, -3.586, -2.781], [-1.553, 4.483, -2.781], [-4.659, -0.897, -2.781], [-6.212, 1.793, -2.781], [-1.553, -0.897, -2.781], [-3.106, 1.793, -2.781], [-4.659, 4.483, -2.781], [-4.659, -2.69, -2.193], [-6.212, 0.0, -2.193], [-3.106, 0.0, -2.193], [-4.659, 2.69, -2.193], [0.0, 0.0, -2.193], [-1.553, 2.69, -2.193], [-3.106, 5.38, -2.193], [-4.659, -2.69, -0.294], [-6.212, 0.0, -0.294], [-3.106, 0.0, -0.294], [-4.659, 2.69, -0.294], [0.0, 0.0, -0.294], [-1.553, 2.69, -0.294], [-3.106, 5.38, -0.294], [-6.212, -3.586, 0.294], [-1.553, 4.483, 0.294], [-4.659, -0.897, 0.294], [-6.212, 1.793, 0.294], [-1.553, -0.897, 0.294], [-3.106, 1.793, 0.294], [-4.659, 4.483, 0.294], [-6.212, -3.586, 2.193], [-1.553, 4.483, 2.193], [-4.659, -0.897, 2.193], [-6.212, 1.793, 2.193], [-1.553, -0.897, 2.193], [-3.106, 1.793, 2.193], [-4.659, 4.483, 2.193], [-4.659, -2.69, 2.781], [-6.212, 0.0, 2.781], [-3.106, 0.0, 2.781], [-4.659, 2.69, 2.781], [0.0, 0.0, 2.781], [-1.553, 2.69, 2.781], [-3.106, 5.38, 2.781], [-4.667, -2.694, 4.675], [-6.215, -0.0, 4.681], [-3.104, -0.004, 4.681], [-4.656, 2.692, 4.681], [0.001, 0.008, 4.675], [-1.545, 2.684, 4.675], [-3.105, 5.379, 4.675], [-6.212, -3.587, 5.302], [-1.559, 4.471, 5.27], [-4.661, -0.907, 5.266], [-6.218, 1.799, 5.266], [-1.54, -0.897, 5.271], [-3.096, 1.794, 5.267], [-4.665, 4.493, 5.27], [-1.528, -0.897, 7.164], [-4.671, 4.503, 7.163], [-1.565, 4.459, 7.163], [-4.663, -0.912, 7.16], [-6.221, 1.803, 7.159], [-3.09, 1.794, 7.162], [-6.211, -3.587, 7.224], [-3.096, -0.014, 7.709], [-6.227, -0.004, 7.706], [-4.652, 2.703, 7.706], [-3.105, 5.379, 7.762], [-6.209, -5.38, 7.826], [-4.659, -2.69, 7.825], [-1.553, 2.687, 7.827], [-3.112, -0.036, 9.582], [-6.239, 0.02, 9.577], [-4.627, 2.701, 9.576], [-3.104, 5.379, 9.635], [-7.748, 2.677, 9.772], [-4.654, -2.674, 9.77], [-1.57, 2.681, 9.777], [-6.112, 1.794, 10.197], [-4.712, -0.817, 10.199], [-3.156, 1.706, 10.199], [-1.596, -0.936, 10.332], [-4.599, 4.461, 10.33], [-1.563, 4.541, 10.331], [-6.208, -3.587, 10.533], [-2.405, 2.72, 12.607], [-4.192, -1.961, 12.614], [-7.365, 1.923, 12.614], [-5.098, 3.478, 12.771], [-6.658, -0.79, 12.772], [-2.184, -0.003, 12.773], [-4.657, 0.898, 13.298], [-3.102, 5.373, 13.348], [-6.206, -3.589, 13.556], [-3.89, 3.136, 14.917], [-3.098, -0.897, 14.924], [-6.984, 0.432, 14.919], [-5.419, -1.337, 14.945], [-6.21, 2.671, 14.946], [-2.344, 1.348, 14.946], [-1.575, 3.575, 14.958], [-3.869, -3.118, 14.954], [-0.754, -0.475, 14.955], [-6.211, -3.595, 16.552], [-3.105, 5.375, 16.478], [-4.664, 0.893, 16.448], [-6.734, -0.909, 16.982], [-2.064, -0.009, 16.978], [-5.179, 3.584, 16.979], [-4.139, -1.781, 17.481], [-7.236, 1.772, 17.492], [-2.607, 2.678, 17.479], [-6.477, -2.269, 19.034], [-1.802, -1.37, 19.03], [-4.918, 2.202, 19.024], [-1.014, 0.899, 19.039], [-4.133, 4.496, 19.022], [-5.678, 0.008, 19.025], [-4.934, -4.032, 19.043], [-1.841, 4.924, 19.034], [-3.387, 0.452, 19.019], [-4.143, -1.796, 20.554], [-7.245, 1.779, 20.587], [-2.596, 2.676, 20.548], [-6.73, -0.908, 21.089], [-2.073, -0.012, 21.087], [-5.18, 3.58, 21.086], [-6.21, -3.59, 21.551], [-3.119, 5.375, 21.548], [-4.663, 0.878, 21.556]]}}], "notes_on_the_results": {"notes": ["the search could add or remove atoms at the chemical potentials given, as if from a reservoir, and the interface energy includes what that gained; had the two crystals been their only source, with pure elements left over, the same cells would give 2.96 J/m², or less if those elements reacted in turn"]}, "run_times": ["structure search with the learned potential PET-MAD, 2 runs (189 to 246 atoms): 1,338 to 1,662 s each on 16 vCPUs (AMD EPYC).", "r²SCAN relaxation in our DFT code (189 atoms): 215 s on 16 vCPUs (AMD EPYC).", "r²SCAN single point in our DFT code (189 atoms): 1,086 s on 16 vCPUs (AMD EPYC)."]}